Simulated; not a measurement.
{"formula": "BaCa2In6O12", "space_group": "P-6", "property": "effective masses", "method": {"name": "r²SCAN without spin–orbit coupling or phonons, as the bare bands' conductivity masses, averaged over each edge's carriers at 300 K", "program": "The DFT code and BoltzTraP2 26.3.1", "known_error": "We have no test on bands as narrow as its holes', whose masses depend strongly on the functional, and whose real carriers often hop as small polarons, while in our tests the electrons' masses of 12 semiconductors were 8% off HSE06's."}, "notes": ["A carrier's mass is the harmonic mean over directions.", "The distance to the next band is the least at one k-point, among the states within 0.1 eV of the edge.", "Coordinates of k are in the reciprocal axes of the conventional cell.", "The remaining notes are on the crystal's structure and ground state.", "The gap in r²SCAN is typically 20 to 30% too narrow, by our tests."], "values": {"electron_mass_mₑ": 0.28, "electron_masses_by_direction_mₑ": {"in the ab plane": 0.29, "along c": 0.26}, "electron_density_of_states_mass_mₑ": 0.28, "effective_density_of_conduction_states_at_300_K_per_cm3": 3.7e+18, "conduction_bottom_at": "Γ", "distance_to_the_next_conduction_band_eV": 1.1, "hole_mass_mₑ": 5.0, "hole_masses_by_direction_mₑ": {"in the ab plane": 4.8, "along c": 5.4}, "hole_density_of_states_mass_mₑ": 11, "effective_density_of_valence_states_at_300_K_per_cm3": 9.4e+20, "valence_top_at": "near k = (0, 0, 0.08)", "distance_to_the_next_valence_band_eV": 0.01}, "structure": {"cell": {"a": 9.907, "c": 3.249}, "sites": [["Ba", "1a", 0, 0, 0], ["Ca", "1c", "1/3", "2/3", 0], ["Ca", "1f", "2/3", "1/3", 0.5], ["In", "3j", 0.005, 0.3531, 0], ["In", "3k", 0.3525, 0.3482, 0.5], ["O", "3j", 0.1126, 0.8019, 0], ["O", "3j", 0.5316, 0.3975, 0], ["O", "3k", 0.1304, 0.5285, 0.5], ["O", "3k", 0.2859, 0.1017, 0.5]], "relaxed_in": "r²SCAN", "starting_structure": "a calculated one from the Materials Project"}, "ground_state": {"method": "r²SCAN", "program": "dft", "energy_above_hull_meV_per_atom": 0, "magnetic_order": "none"}, "notes_on_the_results": {"notes": ["The remaining notes are on the crystal's structure and ground state.", "The crystal's relaxation began in space group P3 with 21 atoms in the primitive cell, and ended within 0.03 Å of the higher symmetry of space group P-6."]}, "run_times": {"this_property": ["r²SCAN single point with band energies, 5 runs (21 atoms, 63 k-points): from 14 s (bands at 35 k-points) to 51 s (bands at 320 k-points) on 16 vCPUs (AMD EPYC), summing to 2.8 min.", "r²SCAN single point with band energies, 2 runs (21 atoms, 63 k-points): 18 s (bands at 1 k-point) and 28 s (bands at 15 k-points) on 4 vCPUs (AMD EPYC).", "BoltzTraP2, band interpolation and Boltzmann transport (21 atoms, 14 bands, 452 irreducible k-points): 48 s on 4 vCPUs (AMD EPYC).", "Together these used 51 vCPU-minutes."]}}